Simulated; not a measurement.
{"property": "core-level binding energies and their shifts (XPS)", "surface": "bare monoclinic HfO₂(-111)", "species": "CF4 (carbon tetrafluoride), adsorbed whole. 1 of its F is bonded to 1 Hf of the surface.", "structure_from": "r²SCAN+rVV10 in our DFT code relaxed it, after a search with a learned potential. It's the lowest structure found in which the adsorbate stays whole, and its reactions, which may lead lower, weren't searched for. In that functional it lies at -0.43 eV from the clean slab and the free adsorbate.", "series": ["Core levels after adsorption of the fluoromethanes on bare monoclinic HfO₂(-111), changing the number of F", "Core levels after adsorption of the fluorocarbons on bare monoclinic HfO₂(-111), changing the carbon frame", "Core levels after adsorption of CFx on bare monoclinic HfO₂(-111), changing the number of F", "Core levels after adsorption of compounds of C on bare monoclinic HfO₂(-111), changing the ligands", "Core levels after adsorption of the compounds MF4 on bare monoclinic HfO₂(-111), changing the central atom M", "Core levels after adsorption of CF4 on bare oxides, changing the oxide", "Core levels after adsorption of CF4 on monoclinic HfO₂(-111), changing how the surface is ended"], "slab": "The slab was cut from the bulk crystal, with 3 trilayers, of which the lowest is held. Its back is bare and relaxed. Here its cell has 72 O, 36 Hf, C and 4 F in all, on 1.31 nm², which makes 0.76 of the added species per nm².", "definition": "A binding energy is the energy that takes one electron out of that atom's core shell, with the other electrons relaxed and the nuclei held, as in the main line of an X-ray photoelectron spectrum (XPS). It counts from the clean face's vacuum level, with the substrate's own lines held where they are on the clean face, as spectra are aligned in practice. A measured spectrum counts from the sample's Fermi level, and so lies several eV lower, so it's the distances between the lines here, the substrate's included, that compare with one. A shift is this line less the other, so that a positive one is a higher binding energy. Its initial-state part is the change in the depth of the shell's Kohn–Sham level without a hole, and its final-state part is the rest, which is negative where the hole is better screened. Satellites, multiplets and vibrations are left out.", "method": "Plane-wave PAW DFT in VASP 6.6.1, in r²SCAN, HSE06 and PBEsol, all on that one structure, with a cutoff of 450 eV, real-space projectors, Gaussian smearing of 0.05 eV, the Γ point, and the Coulomb kernel cut off across the vacuum. The PAW files are O, Hf_sv_GW, C and F. Each energy is the difference of two self-consistent total energies, with and without the hole (ΔSCF). The hole is spherical and has no spin, and the rest of the core is frozen. The runs have no spin. The electron leaves the slab. Our own classical correction turns the thin slab, with a hole in every cell, into a thick solid with one hole. It treats the hole as a charge in a layered dielectric (after Komsa and Pasquarello, Phys. Rev. Lett. 110, 095505, 2013), whose permittivity is the slab's own answer to a field in r²SCAN. With a hole the bands' fillings are held, with few or no empty bands, so VASP's warnings of too few bands and of their order are expected. The energy is minimised until a step gains under 3 meV, or for at most 16 steps (twice, if those still gain over 30), in PBEsol from the ground state's orbitals, and then in each other functional from the last one's. That aims at the state which grows out of the ground state, though where the hole pulls an empty level down, electrons can drift into it. Charges are Bader's, from critic2, and count the hole's own. They're only a rough guide to a shift, since a hole makes its atom's basin swell, and the border between two atoms of one element moves easily. So a species' gain of Bader electrons overstates what the hole draws from the slab, most of all where its atom is bonded to the surface. A bond here is a distance within about 0.4 Å of the sum of two covalent radii.", "scale": "The calculation gives only differences, so each functional is made to match one measured line of each element, which no shift depends on: F 1s at 694.31 eV in HF gas (as given by Beach, 1985); C 1s at 290.84 eV in CH4 gas (as given by Wang and Chong, 2025); Hf 4f7/2 at 14.2 eV from the Fermi level in hafnium (as given by the X-Ray Data Booklet), with HSE06 made to match r²SCAN on HfCl4 gas instead; O 1s at 539.9 eV in H2O gas (as given by Ozaki et al., 2016). ", "known_errors": "Our lab check was on OH, water and small molecules on oxides, half of them on TiO₂. r²SCAN missed 14 measured shifts between two lines of one element in one sample by 0.30 eV on average, or 11% of their mean size (HSE06 by 0.31 eV and PBEsol by 0.29 eV), and by 1.1 at most, and had the right sign in 14 of the 14 of 0.2 eV or more. It missed 4 distances between lines of unlike elements by 0.34 eV on average, or 0.16% (HSE06 by 0.26 eV and PBEsol by 0.53 eV), and by 0.5 at most. That met our own marks. It had no case like this one, with such a species on this sort of substrate, so these values' errors may be larger. A transition metal's own line in a compound is less sure: r²SCAN missed 6 measured shifts of Ti, Cr, Fe and Co between gases by 0.45 eV on average, or 18% (HSE06 by 0.30 eV). The scale of Hf is set in a metallic crystal, and carries over to other materials less well. On such scales r²SCAN's binding energies of gases were off from measurements by -0.1 to +0.1 eV for Sn, -1.2 to -0.3 eV for Ti, -1.1 to -0.3 eV for Cr, +0.3 to +0.4 eV for Fe and +0.2 to +0.9 eV for Co (at most 0.3%), and no other element was tested. A distance between such a line and another element's has that error too, and shifts between like compounds should be surer. On the molecules by which we chose the PAW files, r²SCAN's shifts differed on average from those of all-electron PySCF, whose whole core relaxes, by 0.03 eV for F (3%; 8 molecules; 0.01 eV in the final-state part alone), 0.05 eV for C (1%; 10 molecules; 0.03 eV in the final-state part alone), 0.04 eV for Hf (2%; 3 molecules; 0.25 eV in the final-state part alone) and 0.03 eV for O (2%; 8 molecules; 0.05 eV in the final-state part alone). In tests on a few insulators and semiconductors, a line moved by 0.03 eV on average and 0.16 at most with the holes twice as far apart, at the same coverage (21 holes, in PBEsol); by 0.03 eV on average and 0.10 at most with a thicker slab (9 holes, in PBEsol); by 0.01 eV on average and 0.08 at most with a finer k-mesh (15 holes, in PBEsol); by 0.03 eV on average and 0.13 at most with a cutoff of 600 eV and exact projectors (9 holes, in r²SCAN). Between our thin slabs of one compound, the distance of the substrate's own lines from each other varies by up to about 0.4 eV (0.7 in SrTiO₃). No shift of a surface species from a free molecule was checked against measurements, and such a one also has the error of the face's vacuum level. The lines are for this coverage, and include the field of the species in the other cells. In three PBEsol tests outside metals, a quarter of the coverage moved a line by 0.14 to 0.37 eV, or 14 to 27% of the species' change to the vacuum level. A line also depends on its structure: bonds 0.02 Å shorter moved one molecule's Hf 4f by 0.22 eV.", "substrate": {"about": "Its own lines are of a hole on one atom near the clean slab's middle, which is only 4 Å under its outermost atoms, moved by their initial-state shifts to the mean of that element's atoms there.", "binding_energy_eV": {"Hf 4f7/2": {"r²SCAN": 21.57, "HSE06": 21.54, "PBEsol": 21.24}, "O 1s": {"r²SCAN": 535.48, "HSE06": 535.48, "PBEsol": 535.65}}, "standard_deviation_of_those_atoms'_levels_in_r²SCAN_eV": {"Hf": 0.1, "O": 0.33}, "electronic_permittivity_in_the_slab's_middle_in_r²SCAN": 4.5, "change_of_the_vacuum_level_from_the_clean_face's_in_r²SCAN_eV": -0.26}, "lines": [{"line": "F 1s", "atom": "F1", "which_is": "F in CF4, bonded to C, and to Hf of the surface", "atoms_like_it_with_itself": 1, "bond_lengths_ang": {"C": [1.35], "surface Hf": [2.62]}, "height_over_the_clean_face's_outermost_heavy_atom_ang": 1.4, "binding_energy_eV": {"r²SCAN": 694.86, "HSE06": 694.88, "PBEsol": 694.7}, "shifts": [{"from": "free CF4's F bonded to C", "eV": {"r²SCAN": -0.53, "HSE06": -0.54, "PBEsol": -0.63}, "initial-state_part_in_r²SCAN_eV": 1.1, "final-state_part_in_r²SCAN_eV": -1.63}], "in_r²SCAN": {"bader_charge_without_and_with_the_hole_e": [-0.67, 0.05], "species'_gain_of_bader_electrons_with_the_hole": 0.07, "correction_for_the_hole's_images_already_included_eV": 2.65}}, {"line": "C 1s", "atom": "C2", "which_is": "C in CF4, bonded to 4 F", "atoms_like_it_with_itself": 1, "bond_lengths_ang": {"F": [1.31, 1.31, 1.33, 1.35]}, "height_over_the_clean_face's_outermost_heavy_atom_ang": 2.1, "doubt": "Its energy was slow to settle, probably as electrons drifted into a level that the hole pulls down. So every functional's value may include some or all of that transfer, and a measured line may be split, or lie higher. ", "binding_energy_eV": {"r²SCAN": 301.32, "HSE06": 301.62, "PBEsol": 300.89}, "shifts": [{"from": "free CF4's C bonded to 4 F", "eV": {"r²SCAN": -0.4, "HSE06": -0.37, "PBEsol": -0.51}, "initial-state_part_in_r²SCAN_eV": 0.97, "final-state_part_in_r²SCAN_eV": -1.37}], "in_r²SCAN": {"bader_charge_without_and_with_the_hole_e": [2.62, 1.54], "species'_gain_of_bader_electrons_with_the_hole": 0.11, "correction_for_the_hole's_images_already_included_eV": 2.72}}, {"line": "F 1s", "atom": "F3", "which_is": "F in CF4, bonded to C", "atoms_like_it_with_itself": 3, "bond_lengths_ang": {"C": [1.31]}, "height_over_the_clean_face's_outermost_heavy_atom_ang": 3.3, "binding_energy_eV": {"r²SCAN": 695.21, "HSE06": 695.24, "PBEsol": 695.07}, "shifts": [{"from": "free CF4's F bonded to C", "eV": {"r²SCAN": -0.19, "HSE06": -0.18, "PBEsol": -0.26}, "initial-state_part_in_r²SCAN_eV": 0.85, "final-state_part_in_r²SCAN_eV": -1.04}], "in_r²SCAN": {"bader_charge_without_and_with_the_hole_e": [-0.65, 0.1], "species'_gain_of_bader_electrons_with_the_hole": 0.06, "range_of_the_like_atoms'_initial-state_shifts_from_this_one_eV": [0.0, 0.17], "correction_for_the_hole's_images_already_included_eV": 2.89}}, {"line": "Hf 4f7/2", "atom": "Hf4", "which_is": "surface Hf bonded to 6 O, and to F of the species", "atoms_like_it_with_itself": 1, "bond_lengths_ang": {"O": [2.01, 2.08, 2.1, 2.15, 2.22, 2.23], "species F": [2.62]}, "height_over_the_clean_face's_outermost_heavy_atom_ang": -1.1, "binding_energy_eV": {"r²SCAN": 21.86, "HSE06": 21.87, "PBEsol": 21.53}, "shifts": [{"from": "the substrate's own line", "eV": {"r²SCAN": 0.29, "HSE06": 0.33, "PBEsol": 0.29}, "initial-state_part_in_r²SCAN_eV": 0.2, "final-state_part_in_r²SCAN_eV": 0.09}], "in_r²SCAN": {"bader_charge_without_and_with_the_hole_e": [2.63, 2.77], "correction_for_the_hole's_images_already_included_eV": 2.17}}], "agreement_of_the_functionals": {"shifts_whose_sign_they_agree_on": 4, "shifts_whose_sign_they_disagree_on": 0, "their_mean_span": "0.09 eV, or 26% of the shifts' mean size"}, "clean_face's_top_atoms'_binding_energies_in_r²SCAN_eV": ["Hf bonded to 6 O, 1.4 Å deep: 21.67", "Hf bonded to 7 O, 1.4 Å deep: 21.33"], "structure": {"about": "In Å, with z along the outward normal. The atoms with lines are numbered, and the rest of the species and the slab's nearest atoms follow.", "cell_ang": [[11.87, 0.0, 0.0], [-4.945, 11.033, 0.0], [0.0, 0.0, 23.0]], "atoms": ["F1 0.00 0.00 0.00", "C2 0.83 -0.80 0.69", "F3 1.01 -0.29 1.88", "Hf4 -0.71 -0.12 -2.51", "F 2.01 -0.86 0.06", "F 0.31 -2.00 0.77", "O -0.66 -0.47 -4.49", "O -1.90 -1.67 -1.81", "O 1.31 0.45 -2.58", "O 0.53 -1.87 -2.31", "O -2.74 0.33 -3.30", "O -1.30 1.94 -1.92", "Hf 2.44 -1.34 -2.81", "O 4.31 -1.75 -1.92", "O 0.77 -4.42 -1.36", "Hf -2.40 0.40 -5.39", "Hf -3.76 -1.56 -2.79", "Hf -0.75 -3.55 -2.27", "Hf -3.17 2.34 -2.81", "O 1.42 2.91 -1.37"]}, "run_times": ["the ground state of a slab in VASP, in PBEsol and then r²SCAN and then HSE06, with its answer to a field (113 atoms): 2,774 s on 16 vCPUs (AMD EPYC).", "a core hole of a slab in VASP, in PBEsol and then r²SCAN and then HSE06, 4 runs (113 atoms): 1,829 to 3,579 s each on 16 vCPUs (AMD EPYC, Intel Xeon)."]}